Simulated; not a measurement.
{"formula": "Na2BiSbSe4", "space_group": "I-4m2", "property": "refractive index and optical absorption", "method": {"name": "r²SCAN+rVV10 by independent particles, moved to HSE06's gap, without excitons, local fields, phonons or spin–orbit coupling", "program": "dft", "known_error": "In our test on PbTe, whose gap spin–orbit coupling nearly closes, this method falsely made it a solar cell of 28% efficiency."}, "notes": ["If p, d or f levels of Bi and Sb form a band edge, spin–orbit coupling mixes them, which can shrink the spread between polarisations.", "Coordinates of k are in the reciprocal axes of the conventional cell.", "The remaining notes are on the crystal's structure and ground state.", "Without spin–orbit coupling, the gap in r²SCAN+rVV10 of a compound of Pb, Bi or Po can be far wider than the real one, as it is in PbTe and Bi₂Te₃.", "With spin–orbit coupling a gap in r²SCAN+rVV10 is usually too narrow, so it needn't be nearer the real one than the gap without."], "caution": "Some of these results are doubtful; see the notes after them.", "structure": {"cell": {"a": 5.815, "c": 11.959}, "sites": [["Na", "2a", 0, 0, 0], ["Na", "2c", 0, 0.5, 0.25], ["Bi", "2b", 0, 0, 0.5], ["Sb", "2d", 0, 0.5, 0.75], ["Se", "4e", 0, 0, 0.2549], ["Se", "4f", 0, 0.5, 0.5114]], "relaxed_in": "r²SCAN+rVV10", "starting_structure": "a calculated one from the Alexandria database"}, "values": {"refractive_index_at_long_wavelengths": 5.89, "electronic_permittivity": 34.7, "refractive_index_at_589_nm": 3.51, "refractive_index_at_589_nm_by_polarisation": {"across c": 3.56, "along c": 3.89}, "birefringence_at_long_wavelengths": 3.261, "birefringence_at_589_nm": 0.329, "abbe_number": null, "onset_of_direct_absorption_at_1_per_μm_eV": 0.42, "onset_above_band_gap_eV": 0.09, "onset_of_direct_absorption_at_10_per_μm_eV": 0.47, "direct_absorption_at_589_nm_per_μm": 46, "efficiency_of_an_ideal_solar_cell_0.5_μm_thick_by_direct_absorption_percent": 6.5}, "ground_state": {"method": "r²SCAN+rVV10", "program": "dft", "energy_above_hull_meV_per_atom": 36, "magnetic_order": "none"}, "notes_on_the_results": {"notes": ["Spin–orbit coupling takes much of HSE06's gap, so this spectrum, which lacks it, may be far from the real one.", "Every transition is moved up by 0.12 eV, which makes the least direct gap 0.42 eV, as in HSE06. The band gap in HSE06 is 0.34 eV, and without phonons nothing is absorbed between the two.", "The transition across r²SCAN+rVV10's least direct gap, at the zone-boundary point k = (0.5, 0.5, 0.5), is allowed: its Kane energy 2|p|²/m is 2.24 eV, as a mean over polarisations (3.4 across c and 0.00 along c).", "Some polarisation reaches 1 per μm at 0.42 eV, and at 1.05 eV all of them do, a spread of 0.63 eV. By axis, it is first reached at 0.42 eV across c and 1.05 eV along c.", "Up to 7 eV, the mean ε₂, smoothed by 0.1 eV, has 5 peaks, of which the lowest in energy and the most prominent are 27 at 0.6 eV, 34 at 1.2 eV, 18 at 2.3 eV and 21 at 3.0 eV.", "Light of 589 nm lies above the direct gap, so the index there is the real part of a complex one, which we haven't tested and which can change fast with the wavelength. The mean index doesn't rise from 656 nm to 486, where it is 3.29 and 2.75, so it has no Abbe number.", "Sunlight (AM1.5G) offers 68.2 mA/cm² above the band gap of 0.34 eV, of which a film 500 nm thick on a mirror, with no reflection at its front, absorbs 66.8 by direct transitions. With only the radiative loss of a perfect absorber with that gap, a film's efficiency would be 6.5%.", "Spin–orbit coupling, which is left out, leaves little or no band gap, and may move the onsets too. A solar cell's efficiency could be far from this one.", "The onsets share the error of HSE06's gap. In our tests on 27 semiconductors to which it gave under 1 eV, HSE06 missed the measured gap by 0.2 eV on average."]}, "run_times": {"this_property": ["HSE06 single point with band energies, 2 runs (8 atoms, 75 k-points): 18 s (bands at 3 k-points) and 22 s (bands at 4 k-points) on 16 vCPUs (Intel Xeon).", "r²SCAN+rVV10 single point with independent-particle optics (8 atoms, 144 k-points, 36-point k-mesh for the optics, 94 bands, k·p interpolation between the k-points): 57 s on 4 vCPUs (Intel Xeon).", "r²SCAN+rVV10 single point with independent-particle optics (8 atoms, 144 k-points, 1 k-point for the optics, 11 empty bands): 36 s on 4 vCPUs (Intel Xeon).", "Together these used 17 vCPU-minutes."]}}